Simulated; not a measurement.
{"formula": "Mg3Au", "space_group": "P6_3cm", "property": "plasma frequency and Fermi velocity", "method": {"name": "r²SCAN", "program": "The DFT code and BoltzTraP2 26.3.1", "known_error": "In our tests on 28 metals, its plasma frequencies missed the measured ones by 13% in the median and were mostly too high, most of all in the magnets Fe and FeSn, at 1.7 and 2.6 times the measured."}, "notes": ["BoltzTraP2 interpolated the bands from 1728 irreducible k-points. The sums over the Fermi surface are at 300 K, without spin–orbit coupling. The plasma frequency is Drude's, unscreened. All electrons are taken to have one mean free path λ, which isn't calculated. Correlations that make electrons heavier are left out."], "structure": {"cell": {"a": 8.054, "c": 8.493}, "sites": [["Mg", "2a", 0, 0, 0], ["Mg", "4b", "1/3", "2/3", 0.1143], ["Mg", "6c", 0.2821, 0, 0.2406], ["Mg", "6c", 0.3742, 0, 0.8972], ["Au", "6c", 0.3288, 0, 0.5688]], "relaxed_in": "r²SCAN", "starting_structure": "a calculated one from the Materials Project"}, "values": {"plasma_frequency_eV": 5.13, "rms_fermi_velocity_1e5_m_per_s": 8.72, "resistivity_times_mean_free_path_1e-16_ohm_m2": 17.4, "lowest_plasma_frequency_eV": 4.38, "highest_plasma_frequency_eV": 5.47, "resistivity_times_mean_free_path_along_best_axis_1e-16_ohm_m2": 16.2, "resistivity_times_mean_free_path_along_worst_axis_1e-16_ohm_m2": 20.7}, "ground_state": {"method": "r²SCAN", "program": "dft", "energy_above_hull_meV_per_atom": 0, "magnetic_order": "none"}, "notes_on_the_results": {"notes": ["The plasma frequency is 5.47 eV in the ab plane and 4.38 along c, with a root mean square of 5.13. On their own k-mesh, these sums have 0.26 states per eV and atom at the Fermi level.", "The resistivity times λ is 16.2 × 10⁻¹⁶ Ω m² in the ab plane and 20.7 along c, with a harmonic mean of 17.4."]}, "run_times": {"this_property": ["r²SCAN single point with band energies, 12 runs (24 atoms, 5×5×5 k-mesh): from 26 s (bands at 28 k-points) to 3.4 min (bands at 864 k-points) on 16 vCPUs (AMD EPYC), summing to 21 min.", "BoltzTraP2, band interpolation and Boltzmann transport, 6 runs (24 atoms, 8 bands): from 7 s (28 irreducible k-points) to 37 s (1,728 irreducible k-points) on 4 vCPUs (AMD EPYC), summing to 89 s.", "Together these used 5.6 vCPU-hours."]}}